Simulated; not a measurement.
{"film": "amorphous InGaZnO₄ of low density (4.75 g/cm³)", "defect": "an oxygen vacancy", "method": "Plane-wave PAW DFT in VASP 6.6.1, with the potentials In_d, Ga_d_GW, Zn, O and H, at 450 eV, in a periodic amorphous cell of about 72 metal atoms, made self-consistent at the one k-point (¼, ¼, ¼). Each run begins with a rough one in PBEsol, which in a charged cell gives a BRMIX warning, as it starts from neutral atoms. Every run is a single point at a structure that r²SCAN relaxed in our DFT code, in a cell that a learned potential had quenched. A defect's structure is a minimum from a search about one site. It needn't be the lowest there, nor its charge the stable one. The cell has one defect for about 100 O, and a uniform background cancels any charge. Its O are matched to the perfect film's by the least movement, which also names any vacant site, and a distance from the defect is from the nearest of that site and its H. r²SCAN and LAK are meta-GGAs, and HSE06 is a screened hybrid. A quadrupole coupling, as NMR sees it, is C_Q = eQV_zz/h, where V_zz is the largest principal value in size of the electric field gradient at the nucleus, with the atoms at rest and no spin. η is that tensor's asymmetry, from 0 to 1, and near 1 the sign of C_Q means little. Q is 2.85783 for ²H, −25.58 for ¹⁷O, 772 for ¹¹⁵In, 107 for ⁷¹Ga and 122 for ⁶⁷Zn, in mb (Pyykkö, Mol. Phys. 116, 1328, 2018), the last good to 8%. The cores are frozen, so their polarisation is left out. The atoms described are any H, any hydroxyl's O, the nearest metal to any H on metal and, where electrons are trapped, the nearby metal or pair of metals whose spheres gain most s electrons in r²SCAN. Beside an H, those must also match the metals that hold the electrons in our DFT code. If that leaves no O or no metal, the most changed one is added, which is that within 4 Å whose 1s level the defect moves most, up or down. In, Ga and Zn count as bonded to O within 2.65, 2.35 and 2.5 Å, and to H within 2.45, 2.2 and 2.25, and H to O within 1.3.", "film's_making": "The film is modelled by 8 cubic, periodic and stoichiometric cells of 168 atoms, with no surface and no hydrogen of their own. A learned potential cooled each from a melt, at 10 K/ps from 1,900 to 700 K, in a swollen box that it then released, which left it less dense, with wider voids. r²SCAN relaxed the cells to zero pressure, though a cube keeps a shear stress of about 1 GPa, and aged them: it put a vacancy (neutral, and +2) or a proton at each O, or a hydride beside each metal atom, relaxed, undid that and relaxed again, and kept any form that was over 0.04 eV lower with no O–O or metal–metal bond. A wider search can still find lower ones. A sputtered or ALD film isn't made so, and its structure may differ.", "known_errors": "Against PySCF's r²SCAN with all electrons in 11 small molecules, the gradients at In, Ga and Zn were on average 10 to 12% too small with the usual potentials, and 2 to 4% with semicore ones, which free the next s and p shells. With either they were about 4% too small at O, and 3% too large at H. In four cells of amorphous InGaZnO₄, semicore potentials raised In's by 10%, Ga's by 9% and Zn's by 4%. No value here is corrected for that. In five defects' cells with the usual potentials, a cutoff of 600 eV or four k-points moved an element's in r²SCAN by under 1% on average. No larger cell was tried, and no second code has repeated a film.", "lab_check": "Against seven measured couplings of Zn, Ga and O in crystalline oxides and hydroxides, r²SCAN's median miss was 20%, which misses our bar of 15%, LAK's 20% and HSE06's 18%. r²SCAN's were 20 to 26% too small at three Ga, 43% at the one Zn, and up to 17% too large at three O. With semicore potentials, which we tried afterwards, its median miss was 18%. We found none at In or H, or in a film.", "series": "Quadrupole couplings: oxygen vacancies in amorphous InGaZnO₄ of low density (4.75 g/cm³)", "cell": {"name": "cell 4, site 78", "atoms_with_no_defect": "In24 Ga24 Zn24 O96", "side_Å": 13.71, "film's_density_g/cm³": 4.75}, "charge": "+2", "metals_about_the_vacant_site_in_the_perfect_film": "InGaZn", "atoms_within_4_Å_of_the_defect_or_described_below,_by_their_numbers_in_this_cell,_xyz_in_Å": "the vacant site: 0.00 0.00 0.00; O 85: -0.21 -1.08 1.42; Zn 59: 1.15 0.50 1.48; In 6: -2.05 -0.57 0.45; O 77: 2.17 0.07 -0.19; Ga 33: 1.80 -1.50 -1.00; O 135: 0.06 2.08 1.61; O 121: -2.07 -0.97 -1.57; O 116: -2.61 1.16 1.37; Ga 29: 0.20 -2.88 1.38; O 143: 1.42 -2.93 -0.01; Ga 36: 2.69 1.42 -1.36; Ga 38: -1.59 2.80 1.27; O 139: 1.75 2.88 -0.90; O 80: 1.61 -1.50 -2.75; O 153: 2.47 1.67 2.50; O 156: -1.34 3.69 -0.32", "nuclei": [{"nucleus": "¹⁷O of atom 77", "is": "the most changed O within 4 Å", "neighbours_(and_how_many_O_each_metal_has)": "Ga at 1.80 Å (3 O), Ga at 1.86 Å (4 O), Zn at 2.01 Å (4 O)", "from_the_defect_Å": 2.18, "in_the_perfect_film": "Ga at 1.81 Å (4 O), Ga at 1.89 Å (4 O), Zn at 2.04 Å (4 O)", "moved_from_there_Å": 0.47, "in_the_perfect_film_in_r²SCAN": {"C_Q_MHz": -3.31, "η": 0.98}, "C_Q_MHz": {"r²SCAN": 4.6, "LAK": 4.1, "HSE06": 4.77}, "η": {"r²SCAN": 0.47, "LAK": 0.51, "HSE06": 0.48}}, {"nucleus": "⁷¹Ga of atom 33", "is": "the most changed metal within 4 Å", "neighbours": "O at 1.76, 1.77 and 1.80 Å; nearest metal Ga at 3.07 Å", "from_the_defect_Å": 2.54, "in_the_perfect_film": "O at 1.83, 1.84, 1.85 and 1.89 Å; nearest metal Zn at 2.80 Å", "moved_from_there_Å": 0.7, "in_the_perfect_film_in_r²SCAN": {"C_Q_MHz": 15.0, "η": 0.55}, "C_Q_MHz": {"r²SCAN": 60.1, "LAK": 60.1, "HSE06": 62.8}, "η": {"r²SCAN": 0.19, "LAK": 0.19, "HSE06": 0.2}}], "other_atoms_within_4_Å": {"columns": "the atom (and its neighbours), its distance from the defect in Å, C_Q in MHz in the perfect film in r²SCAN, the same here in r²SCAN, LAK and HSE06, and η here in r²SCAN", "rows": ["O 85 (InGaZn, was In2Ga) 1.79 3.37 5.76 5.35 5.96 0.26", "Zn 59 (4 O) 1.94 46.3 23.1 23.5 23.4 0.42", "In 6 (4 O, was 5 O) 2.17 209 -209 -206 -221 0.10", "O 135 (Ga2Zn) 2.64 4.33 5.45 5.04 5.65 0.11", "O 121 (InGaZn) 2.78 5.04 4.94 4.53 5.13 0.79", "O 116 (In2Ga) 3.16 5.68 6.02 5.61 6.23 0.43", "Ga 29 (4 O) 3.20 16.1 17.6 17.5 18.3 0.69", "O 143 (Ga2Zn) 3.26 -4.66 -5.01 -4.74 -5.16 0.25", "Ga 36 (4 O) 3.33 32.2 29.1 29.1 30.2 0.65", "Ga 38 (4 O) 3.46 15.9 22.3 22.6 23.0 0.55", "O 139 (InGaZn) 3.49 3.06 4.54 4.16 4.75 0.35", "O 80 (Ga2Zn) 3.52 5.17 -5.04 -4.68 -5.22 0.49", "O 153 (GaZn3) 3.88 1.61 2.22 2.03 2.30 0.80", "O 156 (Ga2Zn) 3.94 4.15 4.17 3.81 4.35 0.65"]}, "run_times": ["r²SCAN ground state, with core levels and field gradients, in VASP, 2 runs (167 to 168 atoms): 566 to 971 s each on 16 vCPUs (AMD EPYC, Intel Xeon).", "LAK ground state, with core levels and field gradients, in VASP (167 atoms): 1,151 s on 16 vCPUs (AMD EPYC).", "HSE06 ground state, with core levels and field gradients, in VASP (167 atoms): 4,440 s on 16 vCPUs (AMD EPYC)."]}